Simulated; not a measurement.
{"formula": "NbFe6Ge6", "space_group": "P6/mmm", "property": "vacancy", "of": {"defect": "Nb vacancy", "charge": 0}, "method": {"name": "r²SCAN supercell, relaxed in a fixed cell", "program": "dft", "known_error": "In 25 pure metals the vacancy's energy was 0.3 eV from the measured one on average and up to 1.1 eV off; no alloy or metallic compound was checked, and of magnetic compounds only two oxides, whose O vacancies were 0.3 and 0.9 eV too high."}, "notes": ["It is in an antiferromagnetic supercell of 52 atoms that repeats every 9.5 Å.", "In the compound the chemical potential of Nb is at most its element's, and wherever it is lower, the vacancy costs less by as much.", "The remaining notes are on the crystal's structure and ground state.", "r²SCAN puts the magnetic metals Cr, Fe and Co too low in energy beside many of their compounds, so one that has been made can seem unstable, most of all where that element is among its competing phases.", "r²SCAN can give a metal moments that are too large, or that the real one lacks, and can choose the wrong order."], "values": {"formation_energy_with_its_atom_put_in_its_element_eV": 1.47, "the_same_with_no_atom_moved_eV": 1.6, "element_as": "bcc Nb (space group Im-3m)", "change_of_net_moment_muB": 0.0}, "structure": {"cell": {"a": 5.017, "c": 8.115}, "sites": [["Nb", "1a", 0, 0, 0], ["Fe", "6i", 0.5, 0, 0.2497], ["Ge", "2c", "1/3", "2/3", 0], ["Ge", "2d", "1/3", "2/3", 0.5], ["Ge", "2e", 0, 0, 0.333]], "relaxed_in": "r²SCAN", "starting_structure": "a calculated one from the Materials Project"}, "ground_state": {"method": "r²SCAN", "program": "dft", "energy_above_hull_meV_per_atom": 11, "magnetic_order": "antiferromagnetic"}, "notes_on_the_results": {"notes": ["Relaxing moves the nearest atoms: 8 Ge by 0.03 to 0.15 Å inwards; 12 Fe by 0.01 Å outwards.", "A learned potential (PET-OMat) gave DFT its first guess, and found no other low minimum by pushing the atoms around this vacancy."]}, "run_times": {"this_property": ["The learned potential PET-OMat, relaxations of a supercell with a vacancy (51 atoms, 1 defect position): 23 s on 16 vCPUs (Intel Xeon).", "r²SCAN relaxation in a fixed cell, 2 runs (3×3×3 k-mesh, spin-polarised): 64 s (51 atoms, 5 steps) and 67 s (52 atoms, 4 steps) on 16 vCPUs (AMD EPYC).", "r²SCAN single point, 2 runs (13 atoms, spin-polarised): 49 s (108 k-points) and 3.4 min (864 k-points) on 4 vCPUs (Intel Xeon).", "r²SCAN single point, 2 runs (51 atoms, spin-polarised): 51 s (3×3×3 k-mesh) and 2.3 min (6×6×6 k-mesh) on 16 vCPUs.", "Together these used 1.8 vCPU-hours.", "Its runs, timed or not, include those on the perfect crystal, but not any shared ones behind its element's energy."]}}